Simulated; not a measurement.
{"formula": "BaO", "space_group": "Fm-3m", "property": "the elastic constants, and the bulk, shear and Young's moduli", "method": {"name": "small strains, starting from the crystal as relaxed in SCAN", "program": "VASP 6.6.1", "run_in": "SCAN", "as_run": ["VASP strained the relaxed crystal, in SCAN."], "in_general": "The cell is strained slightly along each independent direction, its atoms are relaxed, and the elastic constants are read from the stresses, in the ground state's own method and magnetic order. The moduli are Hill's means for a dense polycrystal at 0 K. They say how a perfect crystal gives at first, and nothing of when it yields or breaks. Our DFT code, VASP or ABINIT gives the forces and stresses, and our own scripts fit the constants to them. Outside our DFT code they also relax the atoms, and they correct VASP's stress for its cutoff."}, "notes": ["VASP strained the relaxed crystal, in SCAN."], "structure": {"cell": {"a": 5.537}, "sites": [["Ba", "4a", 0, 0, 0], ["O", "4b", 0.5, 0.5, 0.5]], "relaxed_in": "SCAN", "starting_structure": "a measured one from the Crystallography Open Database"}, "values": {"bulk_modulus_in_GPa": 77, "shear_modulus_in_GPa": 38, "Young's_modulus_in_GPa": 98}, "notes_on_the_results": {"notes": ["Elastic constants in GPa (atoms relaxed under strains of about 1%): C₁₁ = 133, C₁₂ = 48.5, C₄₄ = 35.1.", "A polycrystal, by Hill's mean: bulk modulus 76.8 GPa, shear modulus 37.9 GPa, Young's modulus 97.6 GPa, Poisson's ratio 0.29."]}, "run_times": {"this_calculation": ["The learned potential PET-OMat, finite-difference Hessian to precondition DFT's relaxation, 2 runs (2 atoms): 1 s each on 4 vCPUs (AMD EPYC).", "VASP, SCAN relaxation in a fixed cell for the elastic constants, 2 runs (2 atoms, 432 k-points, 1 step): 33 to 44 s each on 4 vCPUs (AMD EPYC).", "Together these used 5.3 vCPU-minutes."]}}